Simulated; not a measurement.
{"formula": "Rb2LiTiCl6", "space_group": "C2/m", "property": "a calculation that gave no result", "of": {"calculation": "magnetocrystalline anisotropy", "settings": {"functional": "r2SCAN", "self-consistent": false}}, "method": {"name": "magnetocrystalline anisotropy, for the crystal as relaxed in r²SCAN+U+rVV10 (U = 1.4 eV on Ti)", "program": "dft"}, "notes": ["The remaining notes are on the crystal's structure and ground state.", "In our tests on five chlorides and bromides, the gap in r²SCAN with a U was up to 1.5 eV too narrow.", "r²SCAN+U+rVV10 can choose the wrong magnetic order, or give one to a crystal that really has none.", "A U can give moments to a compound with one d electron that really has none, as it does the metal SrVO₃, and VO₂, whose ions really pair.", "With a U, an order of the d orbitals can distort a crystal far more than it really does."], "caution": "The crystal's structure or ground state is in some doubt; see the notes after the results.", "structure": {"cell": {"a": 12.109, "b": 6.962, "c": 5.945, "beta": 90.57}, "sites": [["Rb", "4i", 0.3318, 0, 0.7489], ["Li", "2a", 0, 0, 0], ["Ti", "2c", 0, 0, 0.5], ["Cl", "4i", 0.1629, 0, 0.2601], ["Cl", "8j", 0.0809, 0.2453, 0.7387]], "relaxed_in": "r²SCAN+U+rVV10 (U = 1.4 eV on Ti)", "starting_structure": "a calculated one, made by putting other elements into a structure from the Materials Project or the Crystallography Open Database and relaxing it with the learned potential PET-OMat"}, "ground_state": {"method": "r²SCAN+U+rVV10", "program": "dft", "energy_above_hull_meV_per_atom": 0, "magnetic_order": "antiferromagnetic", "kind_of_order_is_decided_in_this_method": false}, "notes_on_the_results": {"notes": ["The anisotropy is not settled, since second variation couldn't be solved, and self-consistent runs alone aren't made for an order of so low a symmetry. The finest k-mesh has 36 points, with a smearing of 0.05 eV.", "The remaining notes are on the crystal's structure and ground state.", "The crystal's relaxation began in space group P-3m1 with 10 atoms in the primitive cell, and didn't keep that symmetry.", "The magnetic order is undecided, since the lowest states are too close to rank with confidence.", "The gap depends on the order: in r²SCAN+U+rVV10 and on the same k-points, another state, with a net moment of 1.0 μB per formula unit, has a gap that is 0.21 eV narrower."]}, "run_times": {"this_calculation": ["r²SCAN single point with force-theorem magnetic anisotropy, stopped by an error (20 atoms, 24 k-points, spin-polarised): 86 s on 16 vCPUs (Intel Xeon).", "r²SCAN single point (20 atoms, 24 k-points, spin-polarised): 2.0 min on 4 vCPUs (Intel Xeon).", "r²SCAN single point (20 atoms, 36 k-points, spin-polarised): 37 s on 16 vCPUs (Intel Xeon).", "pymatgen, Ewald sums of magnetic dipoles: 1 s on 4 vCPUs (AMD EPYC).", "Together these used 41 vCPU-minutes."]}}